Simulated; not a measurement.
{"material": "LaSi₂ on O-terminated diamond(110)", "family": "contacts to diamond", "design": {"semiconductor": "diamond", "face": "(110)", "contact": "LaSi2", "termination": "O"}, "name": "LaSi₂ on O-terminated diamond(110)", "semiconductor": "diamond", "semiconductor_face": "(110)", "contact": "LaSi2", "contact_structure": "ThSi₂ type", "contact_space_group": "I4_1/amd", "spin": "none, so any magnetic order is left out", "terminating_element": "O", "segregated_element": null, "method": "Periodic cells of alternating semiconductor and contact, each with two interfaces and its own orientation of the contact, which takes the strain. The learned potential PET-MAD chose each cell's endings and arrangement. Our DFT code then relaxed all but the semiconductor's middle in r²SCAN (PAW, 480 eV). A barrier joins r²SCAN's Fermi level to the bulk's HSE06 band edges through the electrostatic potential in that middle, with spin–orbit coupling in the valence edge. It and the interface energy are means of the cell's two interfaces. The interface energy is against the bulk semiconductor and the strained contact, whose strain energy is the learned potential's, at the chemical potentials given, which are in the middle of any range that is left free, and against the pure element for any added atoms. That with no reservoir has each cell at the potentials that favour it least, of those that the two crystals allow. A relaxation has settled once its forces are under 0.12 eV/Å and the next step promises under 0.03 eV, or once they are under 0.35 eV/Å and two steps have gained under 0.03 eV.", "check_against_measurements": {"summary": "This method failed its comparison with measurements on such contacts. Against published hole barriers of 38 contacts on bare or terminated diamond, it was 0.62 eV off (root mean square), and 0.31 eV too high on average. The difference between two contacts or terminations was 0.66 eV off, which ties with the 0.67 eV of predicting none. Compounds and interface energies are unchecked. That comparison came before terminated faces were made to keep their order, and a rerun of most of those cases was no better. The calculated gap is 5.30 eV, against a measured 5.47 (as quoted by Baumann and Nemanich, Journal of Applied Physics 83, 2072, 1998). So these values are this method's, and aren't known to be a real contact's.", "properties": {}}, "notes": ["with one cell, the barrier is that of the arrangement found, and another search could give a different one", "the interface energy includes the added atoms' binding, against their own gas or crystal, so it can be negative", "every interface is clean and at 0 K; the search lets the outer 3 to 4 Å of each crystal mix, which for a reactive metal can take up most or all of the contact, as that may be only 11 Å thick", "the search is short and can miss the lowest arrangement, and the barriers have no image lowering or band bending", "the k-mesh is shifted to leave out the zone's centre, so states at a band's very edge aren't sampled; a negative barrier means that the Fermi level lies in the band, and its size is rough", "VASP supplied the band edges' small steps from the k-mesh to the true extrema, and the spin–orbit shift", "each face has one terminating atom for each of its outer atoms, and the search favoured arrangements that keep that layer on it under the contact"], "caution": "Some of these results are doubtful; see the notes after them.", "electron_barrier_eV": 3.05, "hole_barrier_eV": 2.25, "hse06_band_gap_eV": 5.3, "interface_energy_J_per_m2": -3.58, "interface_energy_with_no_reservoir_J_per_m2": -3.58, "values_are": "means over the cells", "cells_without_a_result": 0, "barrier_standard_error_eV": 0.52, "barrier_standard_error_is": "from the 0.52 eV by which such a contact's cells usually scatter", "chemical_potentials_against_the_elements_eV": {"C": 0.0, "La": -1.06, "Si": -0.53}, "cells": [{"contact_face": "(001)", "contact_strains_percent": [-0.4, -6.0], "area_angstrom2": 53.8, "formula": "C180La12O24Si24", "electron_barrier_eV": 3.05, "hole_barrier_eV": 2.25, "interface_energy_J_per_m2": -3.58, "k_mesh": [6, 2, 1], "largest_force_eV_per_angstrom": 0.335, "relaxation_settled": true, "thickest_mixed_layer_angstrom": 0.0, "contact_atoms": 36, "contact_atoms_over_3.6_angstrom_from_the_semiconductors": 26, "structure_from_the_learned_potential": {"lattice_angstrom": [[2.518, 3.561, 0.0], [-10.071, 7.121, 0.0], [0.722, -0.685, 35.357]], "species": ["Si", "Si", "Si", "La", "La", "La", "Si", "Si", "Si", "O", "O", "O", "O", "O", "O", "O", "O", "O", "O", "O", "O", "C", "C", "C", "C", "C", "C", "C", "C", "C", "C", "C", "C", "C", "C", "C", "C", "C", "C", "C", "C", "C", "C", "C", "C", "C", "C", "C", "C", "C", "C", "C", "C", "C", "C", "C", "C", "C", "C", "C", "C", "C", "C", "C", "C", "C", "C", "C", "C", "C", "C", "C", "C", "C", "C", "C", "C", "C", "C", "C", "C", "C", "C", "C", "C", "C", "C", "C", "C", "C", "C", "C", "C", "C", "C", "C", "C", "C", "C", "C", "C", "C", "C", "C", "C", "C", "C", "C", "C", "C", "C", "C", "C", "C", "C", "C", "C", "C", "C", "C", "C", "C", "C", "C", "C", "C", "C", "C", "C", "C", "C", "C", "C", "C", "C", "C", "C", "C", "C", "C", "C", "C", "C", "C", "C", "C", "C", "C", "C", "C", "C", "C", "C", "C", "C", "C", "C", "C", "C", "C", "C", "C", "C", "C", "C", "C", "C", "C", "C", "C", "C", "C", "C", "C", "C", "C", "C", "C", "C", "C", "C", "C", "C", "C", "C", "C", "C", "C", "C", "C", "C", "C", "C", "C", "C", "C", "C", "C", "C", "C", "C", "O", "O", "O", "O", "O", "O", "O", "O", "O", "O", "O", "Si", "Si", "Si", "O", "La", "La", "La", "Si", "Si", "Si", "Si", "Si", "Si", "La", "La", "La", "Si", "Si", "Si", "Si", "Si", "Si", "La", "La", "La", "Si", "Si", "Si"], "cartesian_positions_angstrom": [[-3.559, 7.02, -12.539], [-6.749, 9.558, -12.474], [-0.082, 4.81, -12.42], [-3.159, 4.161, -11.543], [-6.374, 6.517, -11.409], [0.428, 1.839, -11.145], [-6.402, 9.649, -10.194], [-3.8, 6.643, -10.108], [0.016, 5.127, -10.052], [-4.77, 3.408, -9.745], [-6.557, 4.7, -9.719], [-2.394, 3.256, -9.65], [0.036, 3.458, -9.625], [-7.615, 10.444, -9.569], [-6.466, 8.233, -9.529], [-3.465, 5.178, -9.378], [-5.233, 6.387, -9.251], [-7.691, 6.481, -9.234], [-8.768, 8.66, -9.193], [-1.14, 1.652, -9.131], [-1.254, 5.223, -9.088], [-4.957, 3.696, -8.313], [-3.831, 7.995, -8.272], [-2.489, 3.586, -8.197], [-3.704, 4.522, -8.193], [0.025, 3.601, -8.155], [-6.352, 7.953, -8.143], [-0.012, 0.035, -8.125], [-5.094, 7.122, -8.108], [-8.826, 8.01, -8.055], [-7.611, 7.129, -8.046], [-1.245, 4.416, -8.037], [-1.229, 0.876, -8.037], [-2.49, 6.256, -6.98], [-6.308, 5.353, -6.972], [-3.751, 5.387, -6.951], [-2.515, 2.644, -6.944], [-6.318, 8.904, -6.934], [-7.562, 9.762, -6.93], [0.006, 2.648, -6.921], [-5.045, 6.229, -6.915], [-7.572, 6.207, -6.891], [1.249, 1.783, -6.864], [-1.257, 5.345, -6.87], [-1.25, 1.781, -6.858], [-5.026, 3.585, -5.704], [-3.777, 8.004, -5.703], [-3.766, 4.475, -5.684], [-6.302, 7.997, -5.669], [-5.037, 7.116, -5.663], [-2.52, 3.571, -5.675], [-0.004, 3.571, -5.658], [-7.554, 10.678, -5.657], [-8.818, 8.005, -5.635], [-7.559, 7.107, -5.637], [-1.259, 0.888, -5.628], [-1.263, 4.46, -5.637], [-6.289, 5.335, -4.421], [-3.772, 5.351, -4.412], [-2.513, 6.237, -4.42], [-6.297, 8.897, -4.407], [-7.557, 9.784, -4.406], [-5.036, 6.231, -4.409], [-2.525, 2.668, -4.408], [-0.003, 2.667, -4.404], [-8.816, 8.896, -4.394], [-7.55, 6.218, -4.398], [-1.265, 5.34, -4.395], [-1.262, 1.78, -4.392], [-7.553, 7.121, -3.147], [-6.294, 8.011, -3.147], [-2.518, 7.121, -3.147], [-3.777, 4.451, -3.147], [-5.036, 7.121, -3.147], [-3.777, 8.011, -3.147], [-2.518, 3.561, -3.147], [-1.259, 4.451, -3.147], [-7.553, 10.682, -3.147], [-8.812, 8.011, -3.147], [0.0, 3.561, -3.147], [-1.259, 0.89, -3.147], [-6.294, 8.902, -1.888], [-7.553, 6.231, -1.888], [-3.777, 5.341, -1.888], [-2.518, 6.231, -1.888], [-6.294, 5.341, -1.888], [-5.036, 6.231, -1.888], [-1.259, 5.341, -1.888], [-2.518, 2.67, -1.888], [-8.812, 8.902, -1.888], [-7.553, 9.792, -1.888], [-1.259, 1.78, -1.888], [0.0, 2.67, -1.888], [-7.553, 7.121, -0.629], [-6.294, 8.011, -0.629], [-2.518, 7.121, -0.629], [-3.777, 4.451, -0.629], [-5.036, 7.121, -0.629], [-3.777, 8.011, -0.629], [-2.518, 3.561, -0.629], [-1.259, 4.451, -0.629], [-7.553, 10.682, -0.629], [-8.812, 8.011, -0.629], [0.0, 3.561, -0.629], [1.259, 4.451, -0.629], [-6.294, 8.902, 0.629], [-7.553, 6.231, 0.629], [-3.777, 5.341, 0.629], [-2.518, 6.231, 0.629], [-6.294, 5.341, 0.629], [-5.036, 6.231, 0.629], [-1.259, 5.341, 0.629], [-2.518, 2.67, 0.629], [-8.812, 8.902, 0.629], [-7.553, 9.792, 0.629], [-1.259, 1.78, 0.629], [0.0, 2.67, 0.629], [-7.553, 7.121, 1.888], [-6.294, 8.011, 1.888], [-2.518, 7.121, 1.888], [-3.777, 4.451, 1.888], [-5.036, 7.121, 1.888], [-3.777, 8.011, 1.888], [-2.518, 3.561, 1.888], [-1.259, 4.451, 1.888], [-7.553, 10.682, 1.888], [-8.812, 8.011, 1.888], [0.0, 3.561, 1.888], [1.259, 4.451, 1.888], [-6.294, 8.902, 3.147], [-7.553, 6.231, 3.147], [-3.777, 5.341, 3.147], [-2.518, 6.231, 3.147], [-6.294, 5.341, 3.147], [-5.036, 6.231, 3.147], [-1.259, 5.341, 3.147], [-2.518, 2.67, 3.147], [-8.812, 8.902, 3.147], [-7.553, 9.792, 3.147], [-1.259, 1.78, 3.147], [0.0, 2.67, 3.147], [-2.514, 3.569, 4.391], [-1.25, 4.457, 4.396], [-5.037, 7.122, 4.401], [-5.04, 3.564, 4.396], [-3.78, 8.013, 4.401], [0.007, 3.562, 4.414], [-3.784, 4.456, 4.397], [-7.559, 7.114, 4.411], [-8.812, 8.004, 4.414], [1.267, 4.45, 4.407], [-7.552, 10.677, 4.416], [-6.3, 8.0, 4.426], [-2.509, 2.678, 5.643], [-5.042, 6.229, 5.656], [-1.25, 5.348, 5.647], [-6.303, 5.337, 5.65], [0.01, 2.674, 5.683], [-2.512, 6.238, 5.635], [-7.562, 6.221, 5.671], [-1.244, 1.783, 5.664], [-3.769, 5.352, 5.651], [-8.815, 8.894, 5.675], [-6.303, 8.892, 5.702], [-7.556, 9.782, 5.693], [-2.504, 3.588, 6.88], [-5.046, 7.127, 6.912], [-3.781, 7.995, 6.894], [-1.24, 4.478, 6.9], [-7.576, 7.088, 6.93], [-0.005, 3.574, 6.947], [-3.754, 4.481, 6.91], [-1.253, 0.891, 6.931], [-8.814, 8.005, 6.934], [-5.016, 3.576, 6.874], [-6.327, 7.975, 6.976], [2.527, 3.556, 6.969], [-5.02, 6.207, 8.124], [-6.292, 5.299, 8.129], [-1.263, 1.807, 8.161], [-1.227, 5.375, 8.124], [1.248, 1.793, 8.186], [-7.594, 6.15, 8.186], [-2.488, 2.699, 8.137], [-3.734, 5.41, 8.134], [-0.005, 2.679, 8.246], [-2.462, 6.261, 8.16], [-7.566, 9.765, 8.286], [-6.329, 8.837, 8.295], [-2.415, 3.656, 9.233], [-8.83, 7.996, 9.369], [1.206, 4.523, 9.402], [-7.677, 7.042, 9.391], [-5.286, 6.85, 9.465], [-3.621, 4.247, 9.621], [-1.254, 4.517, 9.426], [-5.935, 4.582, 9.438], [-0.005, 3.665, 9.517], [-0.055, 0.102, 9.53], [-4.844, 3.674, 9.235], [-6.419, 7.81, 9.558], [-4.278, 7.401, 10.195], [-5.622, 5.71, 10.239], [-1.35, 5.367, 10.47], [-1.385, 1.802, 10.505], [-8.633, 8.726, 10.515], [-7.889, 6.236, 10.495], [-3.623, 4.903, 10.811], [-7.587, 10.621, 10.99], [0.012, 3.382, 10.98], [-4.97, 3.18, 12.384], [-6.358, 7.906, 11.167], [0.033, 1.731, 11.382], [-6.774, 6.354, 11.716], [-3.922, 4.407, 12.358], [-2.53, 3.74, 12.85], [-0.609, 5.003, 12.59], [-7.31, 9.601, 13.018], [-4.218, 7.513, 13.624], [-0.147, 1.923, 13.81], [-7.232, 6.92, 14.587], [-4.005, 4.784, 14.885], [-2.333, 3.449, 15.83], [-8.94, 8.105, 15.602], [-5.711, 5.861, 16.005], [0.653, 4.022, 16.498], [-6.138, 8.828, 16.954], [-2.704, 6.444, 17.037], [-2.258, 3.432, 18.164], [-9.108, 8.281, 18.049], [-5.721, 5.871, 18.308], [-0.958, 5.184, 19.251], [-7.829, 10.057, 19.23], [-4.472, 7.655, 19.34], [-4.002, 4.635, 20.489], [-0.592, 2.271, 20.538], [-7.431, 7.105, 20.527], [-1.065, 5.23, 21.604], [-7.756, 10.056, 21.722], [-4.431, 7.641, 21.673]]}, "structure_relaxed_in_r2scan": {"lattice_angstrom": [[2.518, 3.561, 0.0], [-10.071, 7.121, 0.0], [0.666, -0.761, 35.704]], "species": ["Si", "Si", "Si", "La", "La", "La", "Si", "Si", "Si", "O", "O", "O", "O", "O", "O", "O", "O", "O", "O", "O", "O", "C", "C", "C", "C", "C", "C", "C", "C", "C", "C", "C", "C", "C", "C", "C", "C", "C", "C", "C", "C", "C", "C", "C", "C", "C", "C", "C", "C", "C", "C", "C", "C", "C", "C", "C", "C", "C", "C", "C", "C", "C", "C", "C", "C", "C", "C", "C", "C", "C", "C", "C", "C", "C", "C", "C", "C", "C", "C", "C", "C", "C", "C", "C", "C", "C", "C", "C", "C", "C", "C", "C", "C", "C", "C", "C", "C", "C", "C", "C", "C", "C", "C", "C", "C", "C", "C", "C", "C", "C", "C", "C", "C", "C", "C", "C", "C", "C", "C", "C", "C", "C", "C", "C", "C", "C", "C", "C", "C", "C", "C", "C", "C", "C", "C", "C", "C", "C", "C", "C", "C", "C", "C", "C", "C", "C", "C", "C", "C", "C", "C", "C", "C", "C", "C", "C", "C", "C", "C", "C", "C", "C", "C", "C", "C", "C", "C", "C", "C", "C", "C", "C", "C", "C", "C", "C", "C", "C", "C", "C", "C", "C", "C", "C", "C", "C", "C", "C", "C", "C", "C", "C", "C", "C", "C", "C", "C", "C", "C", "C", "C", "O", "O", "O", "O", "O", "O", "O", "O", "O", "O", "O", "Si", "Si", "Si", "O", "La", "La", "La", "Si", "Si", "Si", "Si", "Si", "Si", "La", "La", "La", "Si", "Si", "Si", "Si", "Si", "Si", "La", "La", "La", "Si", "Si", "Si"], "cartesian_positions_angstrom": [[-3.419, 7.219, -12.677], [-6.769, 9.56, -12.534], [-0.06, 4.822, -12.482], [-3.13, 4.245, -11.553], [-6.328, 6.551, -11.424], [0.45, 1.844, -11.168], [-6.379, 9.65, -10.225], [-3.83, 6.626, -10.136], [0.026, 5.152, -10.064], [-4.797, 3.427, -9.745], [-6.568, 4.687, -9.7], [-2.4, 3.28, -9.669], [0.041, 3.477, -9.634], [-7.582, 10.47, -9.594], [-6.46, 8.246, -9.525], [-3.472, 5.184, -9.355], [-5.244, 6.371, -9.224], [-7.681, 6.497, -9.247], [-8.769, 8.716, -9.171], [-1.133, 1.67, -9.131], [-1.239, 5.244, -9.083], [-4.963, 3.689, -8.324], [-3.831, 7.994, -8.277], [-2.487, 3.584, -8.208], [-3.707, 4.512, -8.195], [0.027, 3.602, -8.168], [-6.348, 7.959, -8.145], [-0.006, 0.039, -8.141], [-5.095, 7.12, -8.101], [-8.829, 8.022, -8.062], [-7.609, 7.138, -8.057], [-1.242, 4.414, -8.051], [-1.226, 0.875, -8.047], [-2.486, 6.254, -6.992], [-6.313, 5.355, -6.98], [-3.748, 5.381, -6.951], [-2.512, 2.644, -6.953], [-6.317, 8.909, -6.938], [-7.565, 9.767, -6.936], [0.008, 2.647, -6.931], [-5.044, 6.223, -6.91], [-7.576, 6.213, -6.896], [1.249, 1.782, -6.861], [-1.255, 5.34, -6.876], [-1.248, 1.781, -6.866], [-5.026, 3.583, -5.711], [-3.78, 8.006, -5.705], [-3.763, 4.469, -5.691], [-6.303, 8.001, -5.669], [-5.04, 7.114, -5.665], [-2.516, 3.567, -5.682], [0.0, 3.569, -5.665], [-7.555, 10.682, -5.659], [-8.816, 8.008, -5.633], [-7.559, 7.11, -5.644], [-1.258, 0.893, -5.635], [-1.26, 4.458, -5.64], [-6.293, 5.337, -4.42], [-3.775, 5.344, -4.417], [-2.517, 6.238, -4.423], [-6.296, 8.898, -4.407], [-7.555, 9.786, -4.405], [-5.036, 6.232, -4.408], [-2.52, 2.672, -4.41], [-0.001, 2.669, -4.404], [-8.814, 8.898, -4.391], [-7.552, 6.225, -4.4], [-1.261, 5.343, -4.397], [-1.26, 1.781, -4.393], [-7.553, 7.121, -3.147], [-6.294, 8.011, -3.147], [-2.518, 7.121, -3.147], [-3.777, 4.451, -3.147], [-5.036, 7.121, -3.147], [-3.777, 8.011, -3.147], [-2.518, 3.561, -3.147], [-1.259, 4.451, -3.147], [-7.553, 10.682, -3.147], [-8.812, 8.011, -3.147], [0.0, 3.561, -3.147], [-1.259, 0.89, -3.147], [-6.294, 8.902, -1.888], [-7.553, 6.231, -1.888], [-3.777, 5.341, -1.888], [-2.518, 6.231, -1.888], [-6.294, 5.341, -1.888], [-5.036, 6.231, -1.888], [-1.259, 5.341, -1.888], [-2.518, 2.67, -1.888], [-8.812, 8.902, -1.888], [-7.553, 9.792, -1.888], [-1.259, 1.78, -1.888], [0.0, 2.67, -1.888], [-7.553, 7.121, -0.629], [-6.294, 8.011, -0.629], [-2.518, 7.121, -0.629], [-3.777, 4.451, -0.629], [-5.036, 7.121, -0.629], [-3.777, 8.011, -0.629], [-2.518, 3.561, -0.629], [-1.259, 4.451, -0.629], [-7.553, 10.682, -0.629], [-8.812, 8.011, -0.629], [0.0, 3.561, -0.629], [1.259, 4.451, -0.629], [-6.294, 8.902, 0.629], [-7.553, 6.231, 0.629], [-3.777, 5.341, 0.629], [-2.518, 6.231, 0.629], [-6.294, 5.341, 0.629], [-5.036, 6.231, 0.629], [-1.259, 5.341, 0.629], [-2.518, 2.67, 0.629], [-8.812, 8.902, 0.629], [-7.553, 9.792, 0.629], [-1.259, 1.78, 0.629], [0.0, 2.67, 0.629], [-7.553, 7.121, 1.888], [-6.294, 8.011, 1.888], [-2.518, 7.121, 1.888], [-3.777, 4.451, 1.888], [-5.036, 7.121, 1.888], [-3.777, 8.011, 1.888], [-2.518, 3.561, 1.888], [-1.259, 4.451, 1.888], [-7.553, 10.682, 1.888], [-8.812, 8.011, 1.888], [0.0, 3.561, 1.888], [1.259, 4.451, 1.888], [-6.294, 8.902, 3.147], [-7.553, 6.231, 3.147], [-3.777, 5.341, 3.147], [-2.518, 6.231, 3.147], [-6.294, 5.341, 3.147], [-5.036, 6.231, 3.147], [-1.259, 5.341, 3.147], [-2.518, 2.67, 3.147], [-8.812, 8.902, 3.147], [-7.553, 9.792, 3.147], [-1.259, 1.78, 3.147], [0.0, 2.67, 3.147], [-2.507, 3.562, 4.4], [-1.248, 4.454, 4.409], [-5.043, 7.124, 4.398], [-5.034, 3.56, 4.389], [-3.781, 8.012, 4.396], [0.009, 3.565, 4.417], [-3.775, 4.448, 4.386], [-7.56, 7.119, 4.41], [-8.812, 8.015, 4.415], [1.265, 4.458, 4.419], [-7.554, 10.686, 4.42], [-6.303, 8.011, 4.417], [-2.505, 2.678, 5.66], [-5.043, 6.233, 5.64], [-1.245, 5.346, 5.663], [-6.299, 5.34, 5.65], [0.008, 2.677, 5.694], [-2.517, 6.219, 5.628], [-7.563, 6.225, 5.669], [-1.248, 1.785, 5.684], [-3.777, 5.341, 5.624], [-8.81, 8.903, 5.685], [-6.311, 8.903, 5.693], [-7.556, 9.799, 5.702], [-2.499, 3.578, 6.909], [-5.046, 7.126, 6.898], [-3.78, 7.989, 6.888], [-1.244, 4.478, 6.94], [-7.57, 7.095, 6.936], [0.007, 3.576, 6.977], [-3.774, 4.452, 6.852], [-1.251, 0.899, 6.956], [-8.812, 8.012, 6.945], [-5.035, 3.535, 6.851], [-6.315, 7.988, 6.962], [2.524, 3.562, 6.992], [-5.048, 6.221, 8.086], [-6.3, 5.329, 8.12], [-1.252, 1.812, 8.197], [-1.23, 5.387, 8.194], [1.262, 1.781, 8.211], [-7.576, 6.162, 8.185], [-2.496, 2.725, 8.191], [-3.898, 5.263, 8.12], [0.007, 2.678, 8.277], [-2.424, 6.304, 8.168], [-7.556, 9.762, 8.306], [-6.311, 8.851, 8.295], [-2.39, 3.623, 9.402], [-8.786, 7.98, 9.394], [1.236, 4.502, 9.44], [-7.616, 7.035, 9.406], [-5.194, 6.868, 9.459], [-3.511, 3.905, 10.07], [-1.239, 4.514, 9.509], [-5.84, 4.64, 9.412], [0.018, 3.659, 9.554], [-0.009, 0.085, 9.548], [-4.574, 4.027, 9.059], [-6.339, 7.817, 9.574], [-4.074, 7.33, 10.119], [-5.52, 5.756, 10.269], [-1.388, 5.296, 10.608], [-1.354, 1.734, 10.567], [-8.598, 8.708, 10.53], [-7.809, 6.211, 10.493], [-3.671, 4.607, 11.184], [-7.516, 10.588, 10.986], [0.045, 3.332, 10.988], [-5.062, 3.028, 12.707], [-6.276, 7.883, 11.182], [0.069, 1.679, 11.433], [-6.648, 6.295, 11.683], [-3.951, 4.217, 12.75], [-2.536, 3.559, 13.179], [-0.628, 4.845, 12.658], [-7.299, 9.56, 13.053], [-4.25, 7.547, 13.874], [-0.096, 1.832, 13.825], [-7.247, 6.945, 14.787], [-4.046, 4.742, 15.17], [-2.314, 3.471, 16.137], [-9.002, 8.146, 15.765], [-5.732, 5.898, 16.248], [0.632, 4.058, 16.856], [-6.176, 8.871, 17.203], [-2.736, 6.457, 17.32], [-2.274, 3.463, 18.475], [-9.09, 8.277, 18.275], [-5.746, 5.907, 18.571], [-0.943, 5.198, 19.512], [-7.854, 10.064, 19.444], [-4.51, 7.7, 19.576], [-4.001, 4.669, 20.727], [-0.603, 2.273, 20.769], [-7.452, 7.097, 20.801], [-1.084, 5.251, 21.888], [-7.764, 10.048, 22.021], [-4.464, 7.612, 21.938]]}}], "notes_on_the_results": {"notes": ["in cell 1 some or most of the terminating atoms have left the carbon, so the face is no longer as it's named"]}, "run_times": ["structure search with the learned potential PET-MAD (240 atoms): 1,421 s on 16 vCPUs (AMD EPYC).", "r²SCAN relaxation in our DFT code (240 atoms): 1,089 s on 16 vCPUs (Intel Xeon).", "r²SCAN single point in our DFT code (240 atoms): 577 s on 16 vCPUs (Intel Xeon)."]}